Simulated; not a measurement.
{"step": "Rh(EtCp)(chd)* → Rh(EtCp)* + chd*", "covered_by": "O*, 14 in the cell, or 7.9 a nm²", "abbreviations": {"EtCp": "ethylcyclopentadienyl, C7H9", "chd": "1,3-cyclohexadiene, C6H8"}, "face": "Rh(211)", "about": "Part of a network of reactions for the thermal atomic layer deposition of Rh on itself. The slab was cut from the crystal at rev-vdW-DF2's lattice (a = 3.811 Å), and is 8.4 Å thick, with its lowest 50% of atoms held. It has (111) terraces three atoms wide, between (100) steps. In rev-vdW-DF2's tests of this slab with Cl, CO and an adatom, a finer k-mesh than the energies' moved an energy of adsorption by up to 0.02 eV (1.3%), a wider cell (where the site was the same) by 0.006 eV (0.4%), and more held layers by 0.03 eV (1.7%), where the percentages are of those energies' mean size. The clean slab has no moment in rev-vdW-DF2, but r²SCAN+rVV10 has a magnetic state that is 2 meV an atom lower, which isn't used.", "method": "Plane-wave PAW DFT in our DFT code. rev-vdW-DF2 made the structures and vibrations, from starts that learned potentials proposed, and r²SCAN+rVV10, optB88-vdW and RPBE are single points on those structures. optB88-vdW is close kin to rev-vdW-DF2, so their agreement shows little. RPBE has no dispersion, so it binds large fragments too weakly, to the slab and to each other. A star marks what is adsorbed. Energies are electronic, with no zero-point energy unless they say so. PET-MAD ran with D3 dispersion. The slab is Rh120, with its lowest 60 atoms held, in a cell of 1.78 nm² by 27.5 Å, with a dipole correction. Its k-mesh is 2×2 shifted for structures and 2×2 shifted for energies, which are extrapolated from a Gaussian smearing of 0.2 eV. Each energy had a search for lower electronic states. rev-vdW-DF2's also tested for a magnet, and the other methods have spin only where it found one. In a bond or a structure the slab's atoms are marked (s) and the layer's (l), and z is from the slab's highest atom under the layer alone. Atoms count as bonded within 1.22 times the sum of their covalent radii plus 0.1 Å, and hollows of different stacking aren't told apart. Wavenumbers are with the slab held still, so by the reduced mass the stretch of a bond to one of its atoms is too low, by up to about half where that atom is much the lighter. The layer is held still too, so the stretch of a heavy atom's bond to one of its light atoms can be several times too low. The layer's copies are spectators, and whatever the equation names is added to them. Every structure has that same count, which stay whole on the slab but are arranged anew, and its energy is taken against the layer alone, as its own search arranged it, which needn't be the lowest way. What is added can squeeze the spectators into the rest of a small cell, which can cost more than on a wide face at this coverage. Only a metal atom that is added, bare or in a complex, may bond to spectators, and not if one of its ligands is their like. Any other bond to one counts as another species, and so as another step. Whether such a layer would form, or last at a process's temperature, isn't tested here. Each reactant and product is at its lowest found, in a cell of its own with the whole layer. But Rh(EtCp)(chd)* was sought by landing the free molecule, so a lower form may lie behind a barrier. A path may pass through such a form, and the values still count from the given one.", "the_layer_alone_in_rev-vdW-DF2": {"copies_by_their_bonds": {"O to 3 Rh": 13, "O to 2 Rh": 1}}, "search": "The learned potential PET-MAD began 32 scans, tried tops in 112 further arrangements of the spectators, and refined the lowest. DFT tried 1 of its lowest paths, and a lower one may exist. Moves between sites, of the spectators too, are taken to be faster than the step.", "known_errors": ["Against 15 barriers of small molecules on Ru, Rh, Ir and NiAl, derived from measurements (three are those of functionals that match molecular beams, one of them RPBE), the mean absolute error was 0.41 eV (46% of the mean size) in rev-vdW-DF2, 0.50 (55%) in r²SCAN+rVV10, 0.35 (39%) in optB88-vdW and 0.16 (18%) in RPBE. On average rev-vdW-DF2 put the 7 from the gas 0.56 eV (77%) too low, the 5 splittings on the surface 0.29 eV (31%) too low and the 3 recombinations 0.28 eV (22%) too high. In rev-vdW-DF2, 29 differences between them of over 0.2 eV (0.87 on average) were 58% off, and 86% had the right sign. So rev-vdW-DF2 missed our pass mark (0.2 eV and 25%, with differences under 50% off and 85% right in sign). RPBE met it. Trends between faces are barely tested. No measured case had a halogen, a precursor or a large ligand, or was on Mo or a silicide.", "In all 26 whole reactions that were checked against tabulated enthalpies (of metal halides, carbonyls and RuO₄), all four methods put the way from the gaseous precursor to the film too far uphill, by a mean 1.6 to 1.9 eV a molecule (47% to 57% of the mean size). Their spread doesn't show this error, and how it's shared among the steps is unknown.", "That check is of clean faces. Among spectators only two values were checked, water's binding among O on Ru and CO's barrier to burning among O on Rh (with 0.44 of a layer, against the measured 0.5), and the mean absolute error was 0.18 eV (20% of the mean size) in rev-vdW-DF2, 0.33 (37%) in r²SCAN+rVV10, 0.18 (21%) in optB88-vdW and 0.27 (30%) in RPBE. These are too few for a pass.", "A lower arrangement may exist. A fragment that is no step's reactant has seldom had such a start.", "Of 161 random states and tops on covered faces, a search twice as long from another seed found one lower by over 0.1 eV for 29 (18%), by 1.12 eV at most, and only a higher one for 25. It found one for 1 of the 2 that had none.", "In 14 random cases with no spin in the narrower cells, VASP's r²SCAN+rVV10 gave the saddles' heights over their two ends within 0.008 eV of this program's on average (1.0% of their mean size), and 0.04 eV at worst."], "outcome": "The top is a saddle that was converged on DFT's forces, with a negative curvature along its mode. DFT relaxations from its two sides gave the structures before and after it. Those could stop at 0.05 eV/Å, so either may be a shelf and no true minimum.", "top_above_the_reactants_eV": {"covered": {"rev-vdW-DF2": 0.13, "r²SCAN+rVV10": 0.18, "optB88-vdW": 0.02, "RPBE": 0.07, "range": "0.16 eV, of values near zero (0.16 eV without RPBE)"}, "clean": {"rev-vdW-DF2": 0.13, "r²SCAN+rVV10": 0.15, "optB88-vdW": 0.06, "RPBE": 0.04}}, "top_above_the_free_molecule_eV": {"covered": {"rev-vdW-DF2": -1.19, "r²SCAN+rVV10": -1.76, "optB88-vdW": -1.44, "RPBE": 1.72, "range": "3.48 eV, 228% of their mean size (0.57 eV without RPBE)", "signs": "differ, but only by RPBE's"}, "clean": {"rev-vdW-DF2": -3.49, "r²SCAN+rVV10": -4.09, "optB88-vdW": -3.5, "RPBE": -0.41}}, "rise_of_the_top_from_the_clean_face_eV": {"rev-vdW-DF2": 2.3, "r²SCAN+rVV10": 2.33, "optB88-vdW": 2.06, "RPBE": 2.13, "range": "0.27 eV, 12% of their mean size (0.27 eV without RPBE)", "signs": "agree"}, "entrance": "PET-MAD pressed the molecule through the layer onto the slab and lifted it off in several ways, and DFT relaxed only the highest point of the lowest one or two, with the height of its centre held and springs that keep its bonds from stretching far, which can raise it. A point whose layer then moved by over 0.8 Å is passed over, so the easiest way in may be lower. It lay 3.0 Å from the slab, and at -0.74 eV against the free molecule in rev-vdW-DF2. So no clear barrier over the gas was seen, but the potential may hide one further in. The layer moved by up to 0.3 Å in that relaxation, so a point further in may lie higher.", "rates": {"about": "By transition-state theory, at kT/h over the highest in free energy of the top and the two sides, with no tunnelling, diffusion or count of equivalent paths. Where two fragments meet, a constant is per site, and is to be multiplied by both coverages. The adsorbate's atoms vibrate harmonically on a rigid slab, with imaginary modes and those under 50 cm⁻¹ raised to that, which understates the entropy of what is loosely bound. They leave out the layer's own vibrations and the entropy of its arrangements. The products apart have no energy here, so no rise to them is counted.", "°C": [200, 300, 400], "forward": {"rev-vdW-DF2_zero_point_change_to_the_top_eV": 0.01, "rev-vdW-DF2_prefactor_over_the_top_at_300_°C_per_s": "9.6e+12", "log10_rate_constant_per_s": {"rev-vdW-DF2": [11.6, 11.8, 12.0], "r²SCAN+rVV10": [11.0, 11.4, 11.6], "optB88-vdW": [12.7, 12.8, 12.9], "RPBE": [12.1, 12.3, 12.4], "range": [1.7, 1.4, 1.3], "range_without_RPBE": [1.7, 1.4, 1.3]}}, "from_the_gas": {"about": "Of an ideal gas that is trapped at every collision, and then either leaves or takes this step, on 15 sites a nm². It assumes a free way to where the path begins, which may be a ready hole in the layer, so the real chance may be orders of magnitude lower.", "collisions_per_site_and_s_at_10_Pa": [4900.0, 4400.0, 4100.0], "log10_chance_per_collision_if_the_way_in_is_free": {"rev-vdW-DF2": [0.0, 0.0, 0.0], "r²SCAN+rVV10": [0.0, 0.0, 0.0], "optB88-vdW": [0.0, 0.0, 0.0], "RPBE": [-25.3, -21.9, -19.5], "range": [25.3, 21.9, 19.5], "range_without_RPBE": [0.0, 0.0, 0.0]}}}, "in_rev-vdW-DF2": {"apart": {"Rh(EtCp)(chd)*": "Rh to 3 Rh; C to 1 Rh (×3); Rh to a spectator's O"}, "along_the_path": {"before": {"eV_against_the_top_on_the_structures_mesh": -0.01, "parting_Rh1–C30_Å": 2.26, "bonded": "Rh to 3 Rh; C to 1 Rh (×3)"}, "top": {"eV_against_the_top_on_the_structures_mesh": 0.0, "parting_Rh1–C30_Å": 2.37, "bonded": "Rh to 3 Rh; C to 1 Rh (×3)"}, "after": {"eV_against_the_top_on_the_structures_mesh": -1.15, "parting_Rh1–C30_Å": 3.83, "bonded": "Rh to 4 Rh; C to 1 Rh (×4)"}}, "at_the_top": {"bonds_to_the_slab_Å": {"Rh1–Rh(s)": [2.58, 2.69, 2.9], "C18–Rh(s)": [2.12], "C20–Rh(s)": [2.19], "C22–Rh(s)": [2.19]}, "own_bonds_Å": {"C2–C6": 1.53, "Rh1–C9": 2.23, "C6–C9": 1.5, "Rh1–C10": 2.24, "C9–C10": 1.44, "Rh1–C12": 2.23, "C10–C12": 1.43, "Rh1–C14": 2.24, "C12–C14": 1.42, "Rh1–C16": 2.22, "C9–C16": 1.43, "C14–C16": 1.43, "C18–C20": 1.45, "C20–C22": 1.42, "C22–C24": 1.5, "C24–C27": 1.54, "Rh1–C30": 2.37, "C18–C30": 1.45, "C27–C30": 1.52}, "bader_charge_e": 0.53, "bader_charges_e": {"Rh1": 0.36, "C2": 0.03, "C6": 0.07, "C9": -0.05, "C10": -0.09, "C12": -0.06, "C14": -0.08, "C16": -0.09, "C18": -0.06, "C20": -0.08, "C22": -0.07, "C24": 0.05, "C27": 0.04, "C30": -0.11}, "work_function_eV": {"the_layer_alone": 5.82, "with_it": 4.43}, "wavenumbers_cm-1": "71i 52 63 74 76 90 103 115 125 153 161 194 196 214 251 286 300 316 335 339 415 415 503 523 525 546 557 630 697 754 766 789 802 825 832 842 869 879 890 894 924 927 937 966 968 1002 1022 1025 1037 1047 1051 1056 1116 1132 1177 1184 1210 1219 1239 1266 1287 1295 1330 1332 1353 1359 1370 1380 1389 1404 1406 1419 1437 1442 1446 1453 2874 2903 2934 2942 2946 2959 2976 3007 3019 3021 3026 3053 3069 3105 3125 3148 3162", "to_the_nearest_spectators_Å": ["H13–O(l) 2.14", "H21–O(l) 2.35", "H11–O(l) 2.48"], "structure_Å": "Rh1 0.00 0.00 1.67; C2 3.08 -1.05 3.51; H3 4.07 -1.50 3.66; H4 3.15 -0.39 2.63; H5 2.86 -0.43 4.40; C6 2.02 -2.13 3.29; H7 2.31 -2.76 2.43; H8 1.99 -2.81 4.16; C9 0.63 -1.62 3.08; C10 -0.37 -2.15 2.19; H11 -0.26 -3.02 1.54; C12 -1.58 -1.40 2.37; H13 -2.50 -1.54 1.81; C14 -1.36 -0.44 3.40; H15 -2.09 0.27 3.77; C16 0.00 -0.57 3.82; H17 0.49 0.01 4.60; C18 1.43 2.83 2.04; H19 2.38 2.36 2.32; C20 1.49 4.27 1.82; H21 2.48 4.72 1.76; C22 0.33 5.06 2.02; H23 0.50 6.13 2.20; C24 -0.89 4.50 2.69; H25 -1.80 5.03 2.36; H26 -0.77 4.72 3.77; C27 -1.08 2.98 2.50; H28 -1.60 2.83 1.54; H29 -1.77 2.60 3.27; C30 0.22 2.20 2.53; H31 0.42 1.70 3.49; Rh(s) -0.68 0.30 -0.91; Rh(s) 1.07 2.16 0.06; Rh(s) 1.76 -0.34 -0.18; Rh(s) 0.64 4.80 -0.13; O(l) -3.53 -0.78 0.11; O(l) 3.95 4.96 -0.05; O(l) 1.50 -4.57 0.75"}}, "notes": ["The two faces' tops are bound in unlike ways, so their difference includes a change of path.", "In RPBE the reactant lies above the free molecule at this structure, so barriers and rates from that state mean little there."], "doubts": ["Some of these results are doubtful; see the notes after them."], "notes_on_the_results": {"doubts": ["Rh(EtCp)(chd)* has a ring that lies on the surface, and holds its Rh by only one carbon, so it's well on the way to splitting.", "Rh(EtCp)(chd)* on the clean face has a ring that lies on the slab, and holds its Rh by only one carbon, so it's well on the way to splitting."]}, "run_times": ["a search for a fragment's layers with the learned potential PET-MAD (160 atoms): 5,590 s on 16 vCPUs (Intel Xeon).", "anneals by molecular dynamics, and relaxations with a learned potential, and not DFT (134 atoms): 45 s on one shared H100.", "relaxations with a learned potential, and not DFT (134 atoms): 1 s on one shared H100.", "rev-vdW-DF2 relaxation of a slab in our DFT code, 5 runs (134 atoms): 206 to 1,100 s each on 16 vCPUs (AMD EPYC, Intel Xeon).", "rev-vdW-DF2 single point on a slab in our DFT code, with a search for lower electronic states, 4 runs (134 to 165 atoms): 84 to 1,003 s each on 16 vCPUs (AMD EPYC, Intel Xeon).", "a search for a fragment's poses with the learned potential PET-MAD (151 atoms): 2,870 s on 16 vCPUs (Intel Xeon).", "a search for a step's saddles with the learned potential PET-MAD, 2 runs (151 to 165 atoms): 4,608 to 5,286 s each on 16 vCPUs (AMD EPYC).", "a search for a fragment's poses among spectators with the learned potential PET-MAD (165 atoms): 2,346 s on 16 vCPUs (AMD EPYC).", "rev-vdW-DF2 search for a saddle and its ends in our DFT code, with the learned potential PET-MAD choosing the steps (165 atoms): 1,666 s on 16 vCPUs (AMD EPYC).", "r²SCAN+rVV10 single point on a slab in our DFT code, with a search for lower electronic states, 2 runs (134 to 165 atoms): 564 to 945 s each on 16 vCPUs (Intel Xeon).", "optB88-vdW single point on a slab in our DFT code, with a search for lower electronic states, 2 runs (134 to 165 atoms): 98 to 284 s each on 16 vCPUs (AMD EPYC, Intel Xeon).", "RPBE single point on a slab in our DFT code, with a search for lower electronic states, 2 runs (134 to 165 atoms): 69 to 152 s each on 16 vCPUs (AMD EPYC, Intel Xeon).", "rev-vdW-DF2 force constants of an adsorbate by finite differences in our DFT code, 6 runs (165 atoms): 1,782 to 6,047 s each on 16 vCPUs (AMD EPYC, Intel Xeon)."]}